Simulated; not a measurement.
{"material": "amorphous SiO₂/largely crystalline HfO₂ with an oxide layer of 50% Po and 50% Th", "family": "dipole layers between amorphous silica and largely crystalline hafnia", "design": {"dopant": "Th", "codopant": "Po", "share": 50}, "added_cations_1e14_per_cm2": {"Po": 3.63, "Th": 3.63}, "method": "Learned potentials made this structure. NEP89 quenched the two films, and PET-MAD relaxed them, and then, with every mass set to 25 u, melted the middle of the stack at 5000 K, held it at 3200 K for 4.5 ps, cooled it to 1400 K in 9 ps and then to 100 K, and relaxed it. r²SCAN at 500 eV (PAW, Γ point, dipole correction) then relaxed it for up to 12 steps, towards 0.12 eV/Å. Atoms tagged 0 stayed where the potentials put them, and those tagged 2 moved as one body. The undoped stacks' and crystalline oxides' values were calculated beforehand in the DFT code, with the same PAW files. A threshold shift is the vacuum step of a blank, which is the same stack with a layer of HfO₂, less this stack's.", "check_against_measurements": "This method missed its check: for six elements, differences between mean shifts were 0.32 V off, where 0.25 was allowed and predicting no change gives 0.44. That supports a large change's direction, and not its size. The other quantities are unchecked. No measured shift was compared for Po. No measured shift was compared for Th.", "limits": "There is no silicon channel, gate metal or fixed charge, and the layer was put at the interface by hand. The potentials have no explicit long-range electrostatics. PET-MAD's energies favour large dipoles more than r²SCAN's do, so it probably exaggerates differences between layers. The slab's free faces can set its gap. The melt's height is fixed by an assumed volume for each oxide, which the added thickness mostly repeats.", "note": "This is one small glass. Its step scatters from glass to glass by 0.6 to 1.2 V, depending on the layer, so only the mean of many is a prediction. A state's shares are as the DFT code divides it among the atoms, and another division would give other shares.", "zero_of_the_shifts": "The blank only adds HfO₂ to HfO₂, which should shift nothing, yet its vacuum step lies 0.26 ± 0.05 V from that of the stack with no layer, for an unknown cause. So the zero of these shifts is unsure by about that much, and those from the blank were mostly more negative than the measured ones.", "threshold_shift_of_all_cells_V": {"mean": -0.834, "standard_error": 0.07, "cells": 127, "mean_from_the_stack_with_no_layer": -0.569}, "r2SCAN": {"vacuum_step_hafnia_less_silica_eV": -1.092, "slab_gap_eV": 3.141, "highest_filled_state_shares": {"Si": 0.0, "O": 0.95, "Hf": 0.05, "Po": 0.0, "Th": 0.0}, "lowest_empty_state_shares": {"Si": 0.02, "O": 0.46, "Hf": 0.01, "Po": 0.5, "Th": 0.01}, "threshold_shift_V": -0.93, "largest_force_left_eV_per_angstrom": 0.069, "dopants": {"Po": {"effective_coordination_number": 3.22, "oxygen_bond_angstrom": 2.04, "share_of_its_oxygens_on_Si": 0.58, "share_of_its_oxygens_on_Hf": 0.08}, "Th": {"effective_coordination_number": 5.14, "oxygen_bond_angstrom": 2.295, "share_of_its_oxygens_on_Si": 0.35, "share_of_its_oxygens_on_Hf": 0.35}}, "Si_O_Si_bridges": 41, "oxygens_on_one_Si": 14, "O_O_bonds": 0}, "structure_from_the_learned_potentials": {"cell_angstrom": [10.5, 10.5, 30.0], "elements": "Si O Si O Si O Si Si O O O Si O Si O O O Si O O O O Si O Si O O O O Si O O O O O O Si Si Si Si Si O O O O O Si O O O O O O O O O Si O O O Si Si O O O Si O Si O O Si Si O O Hf Hf O O Hf O Hf O O O O Hf Hf O Hf O Hf O O Hf O O O O O Hf O Hf O O O O Hf O O O O Hf O O Hf O O Hf Hf O O Hf O Hf Hf O Hf O O O Hf O O O Hf O O O O O O Hf Hf O Po O O Th O Th O O O O O O O O O O O O Po Th O Th Po Po", "tags": "010100001111110111111101100110010010111010000111100000100001010011010010121221122121122112221112211121211111221211112211122212121221221222121222111111111111111111111111", "positions_angstrom": [[3.743, 9.258, 7.385], [3.781, 1.49, 10.941], [0.996, 9.025, 6.544], [3.827, 4.119, 10.674], [5.669, 6.847, 7.551], [3.729, 0.395, 7.598], [1.188, 6.043, 6.224], [9.689, 3.949, 5.993], [3.1, 3.789, 15.554], [1.067, 0.283, 14.903], [8.105, 3.065, 12.362], [8.714, 1.63, 9.353], [1.409, 7.868, 10.555], [5.731, 7.155, 15.166], [6.398, 7.084, 8.976], [3.841, 6.601, 11.744], [3.402, 9.539, 11.959], [7.398, 3.657, 10.957], [0.455, 4.683, 9.967], [9.14, 1.031, 10.805], [4.069, 1.175, 14.786], [1.921, 4.947, 12.273], [3.985, 4.706, 6.346], [0.132, 3.104, 11.897], [3.537, 5.022, 11.976], [5.349, 4.508, 5.42], [6.988, 3.467, 7.253], [8.466, 3.192, 9.807], [4.331, 4.486, 13.28], [10.188, 5.199, 8.658], [9.614, 4.097, 7.62], [6.882, 0.98, 15.287], [8.946, 6.193, 8.943], [3.477, 3.138, 6.584], [4.469, 8.171, 14.781], [4.702, 2.614, 8.666], [5.437, 1.623, 15.624], [2.681, 0.398, 11.347], [4.564, 2.738, 10.268], [4.295, 1.884, 7.281], [0.451, 4.665, 11.575], [2.595, 9.152, 6.236], [4.532, 5.652, 7.596], [8.241, 4.316, 5.287], [0.747, 9.041, 8.154], [6.044, 2.805, 10.898], [0.525, 0.189, 13.39], [8.024, 7.663, 11.044], [1.646, 0.938, 12.464], [8.18, 1.117, 6.249], [0.695, 7.567, 5.877], [9.844, 1.242, 8.258], [0.072, 10.287, 6.055], [0.232, 5.026, 5.406], [1.822, 10.452, 10.054], [2.716, 5.594, 5.82], [6.854, 4.629, 6.102], [5.634, 1.477, 6.469], [7.288, 1.22, 8.66], [10.001, 5.77, 12.203], [9.772, 1.103, 6.607], [9.404, 2.085, 12.031], [5.046, 8.304, 7.048], [3.22, 8.6, 8.778], [7.192, 5.228, 10.765], [7.663, 6.593, 9.915], [6.85, 6.189, 6.612], [1.765, 8.964, 9.402], [0.929, 5.877, 7.835], [10.278, 2.436, 5.809], [4.488, 4.316, 14.898], [7.044, 1.832, 7.164], [1.295, 6.605, 19.031], [2.998, 3.012, 22.7], [5.325, 1.334, 19.207], [1.749, 6.504, 24.286], [5.852, 4.758, 24.71], [6.845, 8.235, 20.808], [2.721, 10.014, 20.566], [0.602, 4.754, 24.713], [1.75, 3.006, 24.286], [4.122, 1.29, 20.966], [8.247, 3.005, 22.7], [0.104, 5.009, 17.197], [9.366, 1.259, 21.065], [9.661, 8.254, 23.182], [6.999, 3.006, 24.287], [4.152, 4.779, 21.053], [2.732, 2.994, 20.556], [0.605, 8.254, 24.707], [4.412, 8.258, 23.182], [5.526, 10.008, 22.897], [6.659, 6.43, 18.949], [5.398, 4.745, 19.462], [9.242, 1.288, 16.682], [0.604, 1.256, 24.709], [8.246, 6.509, 22.7], [4.173, 8.215, 21.049], [1.687, 7.592, 15.106], [5.401, 8.223, 19.406], [3.045, 4.76, 24.658], [7.991, 6.446, 20.613], [0.275, 6.502, 22.897], [7.811, 4.286, 16.63], [9.245, 10.201, 19.043], [9.646, 1.127, 13.331], [7.942, 10.008, 20.553], [1.645, 4.755, 20.74], [0.277, 3.006, 22.896], [2.996, 10.005, 22.699], [1.251, 10.036, 19.031], [9.662, 4.754, 23.183], [1.35, 2.924, 18.957], [9.262, 6.278, 19.071], [0.112, 1.299, 19.433], [1.649, 8.295, 20.83], [8.296, 1.26, 24.658], [1.748, 10.004, 24.284], [0.124, 8.298, 19.279], [1.58, 1.261, 20.856], [6.412, 7.772, 16.526], [9.662, 1.257, 23.182], [5.854, 1.256, 24.712], [6.998, 6.507, 24.285], [7.971, 3.002, 20.567], [3.046, 8.256, 24.657], [2.716, 6.551, 20.554], [3.046, 1.258, 24.652], [4.141, 6.524, 19.063], [8.293, 4.757, 24.655], [4.412, 4.758, 23.183], [9.402, 4.751, 21.047], [8.297, 8.257, 24.658], [8.246, 10.008, 22.701], [0.195, 4.699, 19.296], [5.525, 3.007, 22.898], [2.996, 6.507, 22.7], [5.854, 8.259, 24.709], [6.836, 1.197, 20.661], [0.273, 10.005, 22.896], [9.69, 8.226, 17.436], [4.414, 1.256, 23.181], [7.0, 10.007, 24.287], [5.525, 6.508, 22.895], [3.093, 8.161, 16.352], [4.092, 3.096, 19.08], [5.121, 1.381, 17.175], [8.135, 9.87, 16.763], [5.666, 3.205, 15.169], [8.42, 6.35, 16.894], [6.67, 9.848, 18.787], [4.932, 5.739, 15.572], [9.55, 5.838, 14.894], [0.284, 9.179, 12.892], [2.835, 10.114, 16.694], [8.611, 8.764, 14.952], [9.383, 8.246, 20.928], [9.368, 3.013, 19.136], [6.836, 4.764, 20.906], [6.558, 3.076, 19.057], [0.326, 3.153, 15.07], [6.826, 6.831, 14.059], [2.376, 1.48, 15.923], [8.53, 2.788, 15.331], [4.173, 9.925, 19.148], [8.826, 7.497, 13.146], [2.303, 7.874, 12.421], [0.949, 5.06, 15.361]]}, "structure_after_r2SCAN": {"cell_angstrom": [10.5, 10.5, 30.0], "elements": "Si O Si O Si O Si Si O O O Si O Si O O O Si O O O O Si O Si O O O O Si O O O O O O Si Si Si Si Si O O O O O Si O O O O O O O O O Si O O O Si Si O O O Si O Si O O Si Si O O Hf Hf O O Hf O Hf O O O O Hf Hf O Hf O Hf O O Hf O O O O O Hf O Hf O O O O Hf O O O O Hf O O Hf O O Hf Hf O O Hf O Hf Hf O Hf O O O Hf O O O Hf O O O O O O Hf Hf O Po O O Th O Th O O O O O O O O O O O O Po Th O Th Po Po", "tags": "010100001111110111111101100110010010111010000111100000100001010011010010121221122121122112221112211121211111221211112211122212121221221222121222111111111111111111111111", "positions_angstrom": [[3.743, 9.258, 7.385], [3.753, 1.492, 10.959], [0.996, 9.025, 6.544], [3.847, 4.126, 10.648], [5.669, 6.847, 7.551], [3.729, 0.395, 7.598], [1.188, 6.043, 6.224], [9.689, 3.949, 5.993], [2.964, 3.682, 15.505], [1.029, 0.216, 14.898], [8.081, 3.024, 12.354], [8.71, 1.62, 9.348], [1.398, 7.837, 10.521], [5.64, 7.019, 15.141], [6.398, 7.084, 8.976], [3.798, 6.58, 11.778], [3.353, 9.519, 11.992], [7.39, 3.636, 10.948], [0.441, 4.657, 9.964], [9.121, 1.004, 10.794], [3.959, 1.024, 14.694], [1.922, 4.86, 12.252], [3.985, 4.706, 6.346], [0.095, 3.073, 11.892], [3.525, 4.996, 11.964], [5.349, 4.508, 5.42], [6.988, 3.467, 7.253], [8.464, 3.18, 9.804], [4.295, 4.42, 13.263], [10.188, 5.199, 8.658], [9.614, 4.097, 7.62], [6.74, 0.856, 15.367], [8.946, 6.193, 8.943], [3.477, 3.138, 6.584], [4.36, 8.012, 14.776], [4.702, 2.614, 8.666], [5.283, 1.506, 15.577], [2.662, 0.382, 11.37], [4.553, 2.725, 10.27], [4.295, 1.884, 7.281], [0.452, 4.626, 11.572], [2.595, 9.152, 6.236], [4.532, 5.652, 7.596], [8.241, 4.316, 5.287], [0.747, 9.041, 8.154], [6.036, 2.784, 10.895], [0.484, 0.133, 13.389], [8.01, 7.657, 11.037], [1.593, 0.904, 12.464], [8.18, 1.117, 6.249], [0.695, 7.567, 5.877], [9.844, 1.242, 8.258], [0.072, 10.287, 6.055], [0.232, 5.026, 5.406], [1.819, 10.432, 10.065], [2.716, 5.594, 5.82], [6.854, 4.629, 6.102], [5.634, 1.477, 6.469], [7.288, 1.22, 8.66], [10.069, 5.77, 12.234], [9.772, 1.103, 6.607], [9.382, 2.044, 12.03], [5.046, 8.304, 7.048], [3.22, 8.6, 8.778], [7.202, 5.212, 10.766], [7.659, 6.583, 9.912], [6.85, 6.189, 6.612], [1.761, 8.953, 9.4], [0.929, 5.877, 7.835], [10.278, 2.436, 5.809], [4.356, 4.201, 14.877], [7.044, 1.832, 7.164], [1.208, 6.486, 18.916], [2.848, 2.87, 22.628], [5.18, 1.181, 19.179], [1.599, 6.362, 24.214], [5.702, 4.617, 24.638], [6.711, 8.108, 20.731], [2.575, 9.868, 20.495], [0.452, 4.613, 24.64], [1.6, 2.864, 24.214], [3.978, 1.148, 20.892], [8.097, 2.864, 22.628], [-0.001, 4.834, 17.123], [9.218, 1.111, 20.99], [9.511, 8.112, 23.11], [6.849, 2.865, 24.214], [4.011, 4.658, 20.966], [2.588, 2.854, 20.489], [0.455, 8.113, 24.634], [4.262, 8.116, 23.11], [5.376, 9.866, 22.824], [6.552, 6.294, 18.892], [5.272, 4.599, 19.388], [9.167, 1.185, 16.668], [0.454, 1.115, 24.637], [8.096, 6.368, 22.627], [4.033, 8.065, 20.958], [1.634, 7.352, 15.0], [5.284, 8.091, 19.331], [2.895, 4.618, 24.586], [7.867, 6.303, 20.553], [0.125, 6.361, 22.824], [7.668, 4.164, 16.613], [9.115, 10.047, 18.989], [9.595, 1.052, 13.305], [7.808, 9.878, 20.504], [1.507, 4.623, 20.646], [0.127, 2.865, 22.824], [2.846, 9.864, 22.626], [1.128, 9.896, 18.939], [9.512, 4.613, 23.111], [1.23, 2.763, 18.872], [9.17, 6.152, 19.023], [-0.025, 1.152, 19.364], [1.501, 8.15, 20.756], [8.146, 1.118, 24.586], [1.598, 9.863, 24.211], [-0.002, 8.144, 19.22], [1.436, 1.117, 20.786], [6.314, 7.639, 16.505], [9.512, 1.115, 23.11], [5.704, 1.115, 24.639], [6.848, 6.366, 24.213], [7.835, 2.859, 20.501], [2.896, 8.115, 24.584], [2.598, 6.414, 20.465], [2.896, 1.116, 24.579], [4.026, 6.397, 18.956], [8.143, 4.616, 24.582], [4.262, 4.616, 23.111], [9.256, 4.609, 20.972], [8.147, 8.115, 24.586], [8.096, 9.866, 22.629], [0.074, 4.542, 19.216], [5.375, 2.865, 22.826], [2.846, 6.365, 22.627], [5.704, 8.118, 24.637], [6.682, 1.058, 20.619], [0.123, 9.864, 22.824], [9.549, 8.08, 17.374], [4.264, 1.115, 23.108], [6.85, 9.865, 24.215], [5.375, 6.367, 22.823], [2.986, 7.851, 16.307], [3.961, 2.957, 19.033], [4.755, 1.3, 17.09], [8.06, 9.774, 16.755], [5.534, 3.078, 15.13], [8.29, 6.2, 16.884], [6.524, 9.762, 18.716], [4.823, 5.614, 15.579], [9.399, 5.748, 14.864], [0.25, 9.118, 12.887], [2.808, 9.795, 16.593], [8.502, 8.771, 14.871], [9.243, 8.103, 20.863], [9.244, 2.873, 19.085], [6.695, 4.615, 20.825], [6.426, 2.908, 18.978], [0.118, 3.054, 14.931], [6.74, 6.697, 14.042], [2.412, 1.202, 16.006], [8.402, 2.673, 15.318], [4.032, 9.786, 19.082], [8.763, 7.448, 13.158], [2.255, 7.854, 12.381], [0.773, 4.896, 15.264]]}, "run_times": ["melt and quench of 2 cells with the learned potential PET-MAD, 64 runs (168 atoms): 4,283 to 6,099 s each on 4 vCPUs (AMD EPYC).", "r²SCAN relaxation, 128 runs (168 atoms): 510 to 3,477 s each on 16 vCPUs (AMD EPYC, Intel Xeon).", "HSE06 single point, 4 runs (168 atoms): 760 to 1,526 s each on 16 vCPUs (AMD EPYC, Intel Xeon)."]}